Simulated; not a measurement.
{"formula": "ScAlB4", "space_group": "Pbam", "property": "optical response and colour of a metal", "method": {"name": "r²SCAN", "program": "dft", "known_error": "In our tests on 21 metals, its reflectance near 633 nm missed the measured one by 4 percentage points in the median, but by 19 to 28 in copper, TiN and AuAl₂, and in an earlier test by 38 in VN."}, "notes": ["The spectrum is that of independent particles, without local fields or spin–orbit coupling. The free electrons' damping isn't calculated, but taken as 0.1 eV. The transitions between bands are smeared by 0.1 eV, and their lifetimes, which would smooth peaks and dips, are left out.", "A reflectance is a flat surface's at normal incidence, and the colour is that of its mirror reflection in daylight. They and ε are means over polarisations. The film is free-standing and has that mean ε, and the sunlight is AM1.5G. The sphere is far smaller than the wavelength, and a value for a range is a mean over photon energy.", "The lowest plasmon is taken as the first energy at which ε₁ rises through zero with an ε₂ under 2, or under 5 if that zero is sharp. The strongest peak of energy loss can lie far higher. Over 8 eV ε₁ often grazes zero, so the plasmon can be many eV wide, and another zero could have counted. Its energy hasn't been tested against measurement."], "values": {"unscreened_plasma_energy_of_free_electrons_eV": 4.09, "least_unscreened_plasma_energy_over_polarisations_eV": 3.04, "polarisation_of_plasmon_and_onset": "along c", "lowest_plasmon_eV": 20.34, "interband_onset_eV": null, "reflectance_percent": {"450 nm": 43, "550 nm": 45, "633 nm": 49, "650 nm": 49}, "permittivity_at_633_nm": {"ε1": 0.99, "ε2": 11}, "interband_ε2": {"0.5 eV": 68, "0.75 eV": 42, "1 eV": 23, "1.25 eV": 16, "1.5 eV": 15, "2 eV": 11, "3 eV": 12, "5 eV": 9.5}, "colour_CIELAB": {"L*": 73, "a*": 2, "b*": 2, "C*": 3}, "sunlight_absorbed_by_an_opaque_piece_percent": 46, "daylight_through_a_10_nm_film_percent": 38, "width_of_hyperbolic_range_eV": 0.0, "absorption_of_a_small_sphere_in_water_um2_per_um3": {"400 to 700 nm": 16, "700 to 1350 nm": 5.8}, "mean_interband_ε2_from_800_to_2500_nm": 30}, "structure": {"cell": {"a": 5.827, "b": 11.287, "c": 3.407}, "sites": [["Sc", "4g", 0.1323, 0.1502, 0], ["Al", "4g", 0.1396, 0.4098, 0], ["B", "4h", 0.0232, 0.6948, 0.5], ["B", "4h", 0.1163, 0.5487, 0.5], ["B", "4h", 0.1309, 0.9694, 0.5], ["B", "4h", 0.2056, 0.8126, 0.5]], "relaxed_in": "r²SCAN", "starting_structure": "a calculated one from the Open Quantum Materials Database"}, "ground_state": {"method": "r²SCAN", "program": "dft", "energy_above_hull_meV_per_atom": 0, "magnetic_order": "none"}, "notes_on_the_results": {"notes": ["The free electrons' plasma energy is 4.09 eV (3.3 along a, 3.0 along b and 5.5 along c). The plasmon is given for light polarised along c, where the crystal conducts best. That polarisation's ε₁ first rises through zero at 3.78 eV, but with an ε₂ of 6.2 that is too damped to count as a plasmon. The lowest zero that is sharp, or has little loss, is the plasmon at 20.34 eV.", "For light polarised along c, the ε₂ of the transitions between bands is already over 1 at 0.3 eV, the lowest energy that is looked at, so no onset is given. A clear window, in which it stays under 1 just above the plasmon, is looked for only where the plasmon lies under 5 eV.", "At 633 nm, by axis, ε is 8.3 + 10i along a, 5.0 + 13i along b and −10 + 11i along c. Depending on the polarisation, it reflects 36% along a, 42% along b and 68% along c, a contrast of 32 points.", "The absorption of a small sphere of it in water has no strong, clear peak between 0.5 and 5 eV, but rises to 42 μm² per μm³ by 5 eV. The sphere's plasmon needs ε₁ near −3.5 and a small ε₂.", "From 0.73 eV to 3.77 eV, ε₁ is negative for one polarisation and positive for another, and that is the widest of several such stretches. But to count as hyperbolic it has to be larger in size than ε₂ in both, and no such range is 0.05 eV wide. Within that stretch it comes nearest at 2.03 eV, where ε is 9.1 + 10i along a, 5.4 + 12i along b and −9.0 + 10i along c."]}, "run_times": {"this_property": ["r²SCAN single point with independent-particle optics (24 atoms, 270 k-points, 135-point k-mesh for the optics, 152 bands, k·p interpolation between the k-points): 36 s on 16 vCPUs (AMD EPYC)."]}}